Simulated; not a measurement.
{"formula": "LaIr2GaSi", "space_group": "P4/nmm", "property": "plasma frequency and Fermi velocity", "method": {"name": "r²SCAN", "program": "The DFT code and BoltzTraP2 26.3.1", "known_error": "In our tests on 28 metals, its plasma frequencies missed the measured ones by 13% in the median and were mostly too high, most of all in the magnets Fe and FeSn, at 1.7 and 2.6 times the measured."}, "notes": ["BoltzTraP2 interpolated the bands from 126 irreducible k-points. The sums over the Fermi surface are at 300 K, without spin–orbit coupling. The plasma frequency is Drude's, unscreened. All electrons are taken to have one mean free path λ, which isn't calculated. Correlations that make electrons heavier are left out."], "values": {"plasma_frequency_eV": 4.06, "rms_fermi_velocity_1e5_m_per_s": 4.23, "resistivity_times_mean_free_path_1e-16_ohm_m2": 13.6, "lowest_plasma_frequency_eV": 3.3, "highest_plasma_frequency_eV": 4.38, "resistivity_times_mean_free_path_along_best_axis_1e-16_ohm_m2": 11.9, "resistivity_times_mean_free_path_along_worst_axis_1e-16_ohm_m2": 18.8}, "structure": {"origin_choice": 2, "cell": {"a": 4.181, "c": 10.367}, "sites": [["La", "2c", 0.25, 0.25, 0.2513], ["Ir", "2a", 0.75, 0.25, 0], ["Ir", "2c", 0.25, 0.25, 0.6452], ["Ga", "2b", 0.75, 0.25, 0.5], ["Si", "2c", 0.25, 0.25, 0.879]], "relaxed_in": "r²SCAN", "starting_structure": "a calculated one from the Open Quantum Materials Database"}, "ground_state": {"method": "r²SCAN", "program": "dft", "energy_above_hull_meV_per_atom": 0, "magnetic_order": "none"}, "notes_on_the_results": {"notes": ["The plasma frequency is 4.38 eV in the ab plane and 3.30 along c, with a root mean square of 4.06. On their own k-mesh, these sums have 0.64 states per eV and atom at the Fermi level.", "The resistivity times λ is 11.9 × 10⁻¹⁶ Ω m² in the ab plane and 18.8 along c, with a harmonic mean of 13.6."]}, "run_times": {"this_property": ["r²SCAN single point with band energies (10 atoms, 256 k-points, bands at 50 k-points): 18 s on 4 vCPUs (AMD EPYC).", "r²SCAN single point with band energies, 2 runs (10 atoms, 256 k-points): 9 s (bands at 126 k-points) and 16 s (bands at 320 k-points) on 16 vCPUs (AMD EPYC).", "BoltzTraP2, band interpolation and Boltzmann transport, 2 runs (10 atoms, 7 bands): 4 s (50 irreducible k-points) and 4 s (126 irreducible k-points) on 4 vCPUs (AMD EPYC).", "Together these used 8.4 vCPU-minutes."]}}